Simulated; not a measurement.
{"material": "amorphous Sb₁₂In₉Ge₈Se₇₁", "family": "selector and phase-change alloys", "design": {"base": "Se", "second": "Ge", "second_percent": 8, "third": "Sb", "third_percent": 12, "fourth": "In", "fourth_percent": 9}, "nominal_atomic_percent": {"Ge": 8.0, "In": 9.0, "Sb": 12.0, "Se": 71.0}, "method": "A learned potential (a NEP) made 4 melts of about 100 atoms at 1400 K. The DFT code then cooled them on r²SCAN+rVV10's own forces, from 1200 to 300 K at 14 K/ps under 0.3 GPa, at Γ, with large-core PAW datasets, a cutoff of 300 eV, a smearing of 0.15 eV, steps of 10 fs and a loose convergence of the electrons. It then relaxed the atoms and the volume at 0 K, with its usual datasets. The load was chosen to bring six trial glasses near their measured densities when a learned potential cooled them. So fast a quench leaves more disorder than a real glass has, and the composition may really crystallise or unmix. The DFT code calculated the cells in r²SCAN+rVV10 at Γ, without spin. A cell counts as relaxed if no force is over 0.15 eV/Å. A learned potential proposes how the ions follow a strain or a field, and directions in which it slides are pinned. That can leave one cell's modulus a fifth too high. The moduli are Voigt's averages, an upper bound. Neighbours are counted within 0.4 Å of the sum of their covalent radii but not across four-membered rings, and their means are over the atoms. The mean bond length averages each kind of bond's median. The formation energy is from the elements' crystals, in the same build and at the same cutoff but on their own k-meshes, with no correction. The electrons' responses are plain r²SCAN's. ε∞ and the Born charges are by perturbation theory, on a shifted 2×2×2 mesh. The spectrum is the DFT code's, of independent electrons on a 2×2×2 mesh, with the empty bands raised by HSE06's shift. Tauc's line is fitted where α is 100,000 to 400,000 per cm. The index is at 1550 nm, from that spectrum alone. The index leaves out the defects' absorption, below the Tauc gap or under 0.25 eV in r²SCAN. From that cut up to the foot of the range of Tauc's fit, or to 0.2 eV above the cut if that is higher, ε₂ is capped by a curve of Tauc's form, (1 − cut/E)², which is scaled to meet the spectrum there, so that ε₂ falls to zero with no step. That shape is a choice. The index's standard error holds the cut and the cap still. A nearly gapless cell's index can be a fifth from the others'. In plain r²SCAN the mean gap of the cells is 1.22 eV at Γ, but 1.16 eV on the spectrum's mesh, so a gap at Γ can overstate a cell's band gap.", "check_against_measurements": "None of these values has been checked against measurements.", "density_g_per_cm3": {"mean": 4.712, "standard_error": 0.024, "cells": 4}, "youngs_modulus_gpa": null, "refractive_index": {"mean": 2.772, "standard_error": 0.03, "cells": 4}, "static_dielectric_constant": {"mean": 14.922, "standard_error": 1.028, "cells": 4}, "tauc_gap_ev": {"mean": 1.591, "standard_error": 0.064, "cells": 4}, "mean_coordination": {"mean": 2.61, "standard_error": 0.045, "cells": 4}, "mean_bond_length_angstrom": {"mean": 2.521, "standard_error": 0.005, "cells": 4}, "formation_energy_ev_per_atom": {"mean": -0.205, "standard_error": 0.005, "cells": 4}, "reuss_lower_bound_on_youngs_modulus_gpa": null, "neighbours": {"Ge": {"Sb": {"number": 0.062, "median_distance_angstrom": 2.722}, "Se": {"number": 3.875, "median_distance_angstrom": 2.38}}, "In": {"Se": {"number": 4.194, "median_distance_angstrom": 2.633}}, "Sb": {"Ge": {"number": 0.042, "median_distance_angstrom": 2.722}, "Se": {"number": 3.021, "median_distance_angstrom": 2.626}}, "Se": {"Ge": {"number": 0.437, "median_distance_angstrom": 2.38}, "In": {"number": 0.532, "median_distance_angstrom": 2.633}, "Sb": {"number": 0.511, "median_distance_angstrom": 2.626}, "Se": {"number": 0.704, "median_distance_angstrom": 2.372}}}, "spectrum": {"note": "Near and below the gap it includes the defect states that so fast a quench leaves. There one cell's transition can dominate, and so coarse a mesh can exaggerate it.", "photon_energy_ev": [0.6, 1.1, 1.6, 2.1, 2.6, 3.1, 3.6, 4.1, 4.6], "epsilon_2": [0.0, 0.0, 0.072, 1.99, 5.43, 8.139, 9.014, 9.174, 8.666]}, "each_cells_hse06_gap_between_levels_at_gamma_ev": [1.875, 1.885, 1.347, 1.675], "hse06_shift_of_the_spectrum_ev": 0.494, "each_cells_refractive_index": [2.745, 2.699, 2.806, 2.835], "notes_on_the_results": {"why_null": "Values of youngs_modulus_gpa and reuss_lower_bound_on_youngs_modulus_gpa that aren't known to be sound are left out.", "remarks": ["HSE06's highest filled and lowest empty levels at Γ may be a defect's.", "HSE06's shift is how much further apart it puts the six levels on each side of the gap, on average, than r²SCAN does.", "Tauc's line is fitted to the cells' mean r²SCAN spectrum of independent electrons, raised by HSE06's shift, where α is 100,000 to 400,000 cm⁻¹.", "The cells that have a spectrum have a mean density of 4.712 g/cm³.", "The index depends on the place and the shape of its cut. With a linear ramp from 0.2 eV below the cut to 0.2 eV above it, in place of the cap, it would be 2.772."]}, "run_times": ["melt and quench on a learned NEP in LAMMPS, and an anneal on PET-MAD-S 1.6, of which only 4 hot melts are used here, 6 runs (97 to 103 atoms): 2,273 to 2,502 s each on 4 vCPUs (AMD EPYC).", "r²SCAN+rVV10 dynamics in the DFT code, for one of a quench's four stages, 16 runs (97 to 103 atoms): 211 to 333 s each on one H100.", "r²SCAN+rVV10 relaxation, 4 runs (97 to 103 atoms): 127 to 156 s each on 8 vCPUs (Intel Xeon).", "r²SCAN optical spectrum and HSE06 levels in the DFT code, 4 runs (97 to 103 atoms): 139 to 210 s each on 16 vCPUs (AMD EPYC).", "r²SCAN+rVV10 elastic constants in the DFT code, with the ions' moves proposed by the learned potential PET-MAD-S 1.6, 4 runs (97 to 103 atoms): 187 to 353 s each on 16 vCPUs (AMD EPYC, Intel Xeon).", "r²SCAN response to a field in the DFT code, 4 runs (97 to 103 atoms): 20 to 26 s each on one H100.", "r²SCAN+rVV10 force constants in the DFT code, along moves proposed by the learned potential PET-MAD-S 1.6, 4 runs (97 to 103 atoms): 152 to 291 s each on 16 vCPUs (AMD EPYC, Intel Xeon)."]}